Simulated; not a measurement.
{"formula": "Ba4Hf3S10", "space_group": "I4/mmm", "property": "vacancy", "of": {"defect": "Ba vacancy", "charge": 0}, "method": {"name": "r²SCAN+rVV10 supercell, relaxed in a fixed cell", "program": "dft", "known_error": "In 25 pure metals the vacancy's energy was 0.3 eV from the measured one on average and up to 1.1 eV off, and five vacancies other than O's in compounds with a gap were 0.2 to 1.1 eV too low; no alloy or metallic compound was checked, and of magnetic compounds only two oxides, whose O vacancies were 0.3 and 0.9 eV too high."}, "notes": ["Only the neutral defect was calculated, though in a crystal with a gap a charged one may cost less.", "An element's sites are numbered in the order in which the structure lists them.", "The values leave out spin–orbit coupling."], "caution": "The crystal's structure or ground state is in some doubt; see the notes after the results.", "values": {"formation_energy_with_its_atom_put_in_its_element_eV": null, "element_as": null, "change_of_net_moment_muB": null}, "structure": {"cell": {"a": 4.962, "c": 35.46}, "sites": [["Ba", "4e", 0, 0, 0.2999], ["Ba", "4e", 0, 0, 0.4322], ["Hf", "2a", 0, 0, 0], ["Hf", "4e", 0, 0, 0.1425], ["S", "4c", 0, 0.5, 0], ["S", "4e", 0, 0, 0.0703], ["S", "4e", 0, 0, 0.2125], ["S", "8g", 0, 0.5, 0.1389]], "relaxed_in": "r²SCAN+rVV10", "starting_structure": "a calculated one from the Materials Project"}, "ground_state": {"method": "r²SCAN+rVV10", "program": "dft", "energy_above_hull_meV_per_atom": 10, "magnetic_order": "none"}, "notes_on_the_results": {"notes": ["Its energy isn't settled. The crystal itself has a lower form, into which the defect lets it relax. With the atom put back, the supercell of 85 atoms relaxes to 3 meV per atom under the crystal, or 0.24 eV in all. There S has moved furthest, by 0.43 Å, and to within 0.1 Å the space group is P1. In a supercell of 85 atoms that repeats every 11.1 Å, the calculation gave 7.18 eV for the vacancy on Ba1, against bcc Ba (space group Im-3m). That is after 0.35 eV was taken off, by an estimate, for electrons or holes that crowd the bands. The vacancy is set against the supercell relaxed without it, which lies 0.24 eV under the undistorted crystal. A lone vacancy's energy in this crystal may be very different, so nothing here counts as a value. A learned potential (PET-OMat) finds the crystal itself ready to distort, as DFT does, so DFT started from the undistorted crystal. There was no general search for other minima, and one may be lower. Seven further starting structures for DFT had a new bond between two of the vacancy's anions. Those gave no clearly lower form.", "The remaining notes are on the crystal's structure and ground state.", "At its size, the gap in r²SCAN+rVV10 is typically 20 to 40% too narrow, by our tests, and can be under half the real one."]}, "run_times": {"this_property": ["The learned potential PET-OMat, relaxations of a supercell with a vacancy (84 atoms, 2 defect positions): 91 s on 16 vCPUs (AMD EPYC).", "r²SCAN+rVV10 relaxation in a fixed cell, 10 runs (6 k-points): from 57 s (84 atoms, spin-polarised, 2 steps) to 5.5 min (84 atoms, 15 steps) on 16 vCPUs, summing to 31 min.", "r²SCAN+rVV10 relaxation in a fixed cell, 4 runs (84 atoms, 6 k-points): from 7 s (7 steps) to 12 s (17 steps) on one H100 GPU, summing to 35 s.", "r²SCAN+rVV10 single point, 18 runs: from 51 s (84 atoms, 6 k-points, spin-polarised) to 6.0 min (84 atoms, 24 k-points) on 16 vCPUs, summing to 40 min.", "r²SCAN+rVV10 single point, 4 runs (84 atoms, 6 k-points, spin-polarised): 6 s each on one H100 GPU, summing to 23 s.", "r²SCAN+rVV10 single point, 2 runs (17 atoms): 16 s (30 k-points) and 91 s (120 k-points) on 4 vCPUs (Intel Xeon 6975P-C).", "Together these used 19 vCPU-hours and 58 s of an H100.", "Its runs, timed or not, include those on the perfect crystal, but not any shared ones behind its element's energy."]}}